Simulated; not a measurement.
{"fragment": "HCO", "formula": "CHO", "covered_by": "C2H5*, 5 in the cell, or 4.9 a nm²", "face": "Ru(0001)", "about": "Part of a network of reactions for the thermal atomic layer deposition of Ru on itself. The slab was cut from the crystal at rev-vdW-DF2's lattice (a = 2.711, c = 4.276 Å), and is 6.4 Å thick, with its lowest 50% of atoms held. In rev-vdW-DF2's tests of this slab with Cl, CO and an adatom, a finer k-mesh than the energies' moved an energy of adsorption by up to 0.01 eV (0.5%), a wider cell (where the site was the same) by 0.01 eV (0.6%), and more held layers by 0.07 eV (3.3%), where the percentages are of those energies' mean size.", "method": "Plane-wave PAW DFT in our DFT code. rev-vdW-DF2 made the structures and vibrations, from starts that learned potentials proposed, and r²SCAN+rVV10, optB88-vdW and RPBE are single points on those structures. optB88-vdW is close kin to rev-vdW-DF2, so their agreement shows little. RPBE has no dispersion, so it binds large fragments too weakly, to the slab and to each other. A star marks what is adsorbed. Energies are electronic, with no zero-point energy unless they say so. PET-MAD ran with D3 dispersion. The slab is Ru64, with its lowest 32 atoms held, in a cell of 1.02 nm² by 22.5 Å, with a dipole correction. Its k-mesh is 2×2 shifted for structures and 3×3 shifted for energies, which are extrapolated from a Gaussian smearing of 0.2 eV. Each energy had a search for lower electronic states. rev-vdW-DF2's also tested for a magnet, and the other methods have spin only where it found one. In a bond or a structure the slab's atoms are marked (s) and the layer's (l), and z is from the slab's highest atom under the layer alone. Atoms count as bonded within 1.22 times the sum of their covalent radii plus 0.1 Å, and hollows of different stacking aren't told apart. Wavenumbers are with the slab held still, so by the reduced mass the stretch of a bond to one of its atoms is too low, by up to about half where that atom is much the lighter. The layer is held still too, so the stretch of a heavy atom's bond to one of its light atoms can be several times too low. The layer's copies are spectators, and whatever the equation names is added to them. Every structure has that same count, which stay whole on the slab but are arranged anew, and its energy is taken against the layer alone, as its own search arranged it, which needn't be the lowest way. What is added can squeeze the spectators into the rest of a small cell, which can cost more than on a wide face at this coverage. Only a metal atom that is added, bare or in a complex, may bond to spectators, and not if one of its ligands is their like. Any other bond to one counts as another species, and so as another step. Whether such a layer would form, or last at a process's temperature, isn't tested here.", "the_layer_alone_in_rev-vdW-DF2": {"copies_by_their_bonds": {"C to 3 Ru; H to 1 Ru": 2, "C to 2 Ru": 1, "C to 3 Ru; H to 1 Ru (×2)": 1, "C to 1 Ru": 1}}, "known_errors": ["Against 9 binding energies of H, O and small molecules on Ru, Rh and Ir, derived from measurements, the mean absolute error was 0.33 eV (29% of the mean size) in rev-vdW-DF2, 0.49 (43%) in r²SCAN+rVV10, 0.33 (29%) in optB88-vdW and 0.29 (25%) in RPBE. In rev-vdW-DF2, all of them were too strong. RPBE's error is mostly that of NH₃ and two alkanes, which it binds too weakly or not at all. In rev-vdW-DF2, 7 differences between them of over 0.2 eV (0.61 on average) were 25% off, and 100% had the right sign. So rev-vdW-DF2 missed our pass mark (0.2 eV and 25%, with differences under 50% off and 85% right in sign). Trends between faces are barely tested. No measured case had a halogen, a precursor or a large ligand, or was on Mo or a compound.", "That check is of clean faces. Among spectators only two values were checked, water's binding among O on Ru and CO's barrier to burning among O on Rh (with 0.44 of a layer, against the measured 0.5), and the mean absolute error was 0.18 eV (20% of the mean size) in rev-vdW-DF2, 0.33 (37%) in r²SCAN+rVV10, 0.18 (21%) in optB88-vdW and 0.27 (30%) in RPBE. These are too few for a pass.", "A lower arrangement may exist. A fragment that is no step's reactant has seldom had such a start.", "Of 161 random states and tops on covered faces, a search twice as long from another seed found one lower by over 0.1 eV for 29 (18%), by 1.12 eV at most, and only a higher one for 25. It found one for 1 of the 2 that had none.", "In 14 random cases with no spin in the narrower cells, VASP's r²SCAN+rVV10 gave the saddles' heights over their two ends within 0.008 eV of this program's on average (1.0% of their mean size), and 0.04 eV at worst."], "search": "The learned potential PET-MAD relaxed 72 starts, and then 48 changes to the lowest. Some were set aside, as it broke up (8 starts); a spectator broke up (6 starts); a spectator rose out of contact with the slab (3 starts). Another learned potential relaxed the lowest again. DFT relaxed 5 of the proposed structures.", "reaction": "CH4(g) + H2O(g) → HCO* + 2.5 H2(g)", "its_energy_eV": {"covered": {"rev-vdW-DF2": 1.22, "r²SCAN+rVV10": 1.29, "optB88-vdW": 1.21, "RPBE": 2.16, "range": "0.95 eV, 65% of their mean size (0.08 eV without RPBE)", "signs": "agree"}, "clean": {"rev-vdW-DF2": 1.14, "r²SCAN+rVV10": 1.23, "optB88-vdW": 1.13, "RPBE": 1.88}}, "rise_from_the_clean_face_eV": {"rev-vdW-DF2": 0.08, "r²SCAN+rVV10": 0.06, "optB88-vdW": 0.08, "RPBE": 0.28, "range": "0.22 eV, 176% of their mean size (0.02 eV without RPBE)", "signs": "agree"}, "in_rev-vdW-DF2": {"bonded": "C to 1 Ru; O to 1 Ru", "bonded_on_the_clean_face": "C to 2 Ru; O to 2 Ru", "bonds_to_the_slab_Å": {"C1–Ru(s)": [1.97], "O3–Ru(s)": [2.17]}, "own_bonds_Å": {"C1–H2": 1.12, "C1–O3": 1.28}, "bader_charge_e": -0.53, "bader_charges_e": {"C1": 0.54, "H2": 0.02, "O3": -1.09}, "work_function_eV": {"the_layer_alone": 3.69, "with_it": 3.7}, "wavenumbers_cm-1": "146 207 231 359 548 753 1226 1310 2758", "to_the_nearest_spectators_Å": ["O3–H(l) 2.39", "O3–H(l) 2.54", "H2–H(l) 2.68"], "structure_Å": "C1 0.00 0.00 1.80; H2 0.51 -0.40 2.71; O3 -0.82 0.96 2.02; Ru(s) 0.28 -0.75 0.00; Ru(s) -1.06 1.52 -0.06; H(l) 1.00 1.77 3.34; H(l) -2.27 3.00 2.43; H(l) 2.83 -1.44 1.87"}, "doubts": ["Some of these results are doubtful; see the notes after them."], "notes_on_the_results": {"doubts": ["In rev-vdW-DF2 2 of 5 starts of HCO* on the clean face didn't stay as they were. The lowest of those became CO* + H*, 1.00 eV below the given state, which may be short-lived."]}, "run_times": ["a search for a fragment's layers with the learned potential PET-MAD (141 atoms): 2,943 s on 16 vCPUs (AMD EPYC).", "anneals by molecular dynamics, and relaxations with a learned potential, and not DFT (99 atoms): 108 s on one shared H100.", "relaxations with a learned potential, and not DFT, 2 runs (99 to 102 atoms): 2 s each on one shared H100.", "rev-vdW-DF2 relaxation of a slab in our DFT code, 10 runs (99 to 102 atoms): 59 to 319 s each on 16 vCPUs (AMD EPYC, Intel Xeon).", "rev-vdW-DF2 single point on a slab in our DFT code, with a search for lower electronic states, 5 runs (99 to 102 atoms): 37 to 326 s each on 16 vCPUs (AMD EPYC, Intel Xeon).", "a search for a fragment's poses with the learned potential PET-MAD (67 atoms): 106 s on 16 vCPUs (AMD EPYC).", "a search for a fragment's poses among spectators with the learned potential PET-MAD (102 atoms): 461 s on 16 vCPUs (AMD EPYC).", "r²SCAN+rVV10 single point on a slab in our DFT code, with a search for lower electronic states, 2 runs (99 to 102 atoms): 126 to 436 s each on 16 vCPUs (AMD EPYC, Intel Xeon).", "optB88-vdW single point on a slab in our DFT code, with a search for lower electronic states, 2 runs (99 to 102 atoms): 61 to 96 s each on 16 vCPUs (AMD EPYC, Intel Xeon).", "RPBE single point on a slab in our DFT code, with a search for lower electronic states, 2 runs (99 to 102 atoms): 45 to 62 s each on 16 vCPUs (AMD EPYC, Intel Xeon).", "rev-vdW-DF2 force constants of an adsorbate by finite differences in our DFT code (102 atoms): 273 s on 16 vCPUs (AMD EPYC)."]}